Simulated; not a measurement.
{"formula": "Li2MnBr4", "space_group": "Cmmm", "property": "lattice thermal conductivity", "of": {"temperature_K": 600}, "method": {"name": "the phonons' Boltzmann equation with three-phonon, four-phonon and isotope scattering but none by spins, and wave-like tunnelling between branches, on forces from r²SCAN+U", "program": "The DFT code, phono3py 4.13 and FourPhonon 1.3, with our own scripts for the force constants", "known_error": "In our tests near 300 K, some in PBEsol, crystals that were too anharmonic for this method or had imaginary modes came out at 0.3 to 4 times the measured value."}, "notes": ["The crystal is taken as perfectly ordered, and any mixing of its elements on one kind of site, as in a solid solution, would usually lower the conductivity, and greatly if their masses differ widely.", "The forces are those of the antiferromagnetic state that was calculated, at 0 K. Heat that the spins carry is left out, and so is their scattering of phonons. That scattering would lower the lattice's part, above all where the spins are disordered. In our test at 300 K, MnF₂, MnO and MnTe, and NiO and Fe₂O₃ with a U, came out at 0.7 to 1.4 times their measured conductivities, but Cr₂O₃ at 3.4 times.", "An element's sites are numbered in the order in which the structure lists them.", "Wavevectors q are in the reciprocal axes of the conventional cell.", "The remaining notes are on the crystal's structure and ground state.", "In our tests on five chlorides and bromides, the gap in r²SCAN with a U was up to 1.5 eV too narrow.", "r²SCAN+U can choose the wrong magnetic order, or give one to a crystal that really has none."], "caution": "Some of these results are doubtful; see the notes after them.", "values": {"conductivity_W_per_m_K": null}, "structure": {"cell": {"a": 7.798, "b": 11.061, "c": 3.885}, "sites": [["Li", "4e", 0.25, 0.25, 0], ["Mn", "2c", 0.5, 0, 0.5], ["Br", "4g", 0.259, 0, 0], ["Br", "4j", 0, 0.2563, 0.5]], "relaxed_in": "r²SCAN+U (U = 1.7 eV on Mn)", "starting_structure": "a calculated one from the Materials Project"}, "ground_state": {"method": "r²SCAN+U", "program": "dft", "energy_above_hull_meV_per_atom": 3, "magnetic_order": "antiferromagnetic"}, "notes_on_the_results": {"notes": ["The conductivity isn't settled, since in displacements as large as thermal motion's at 600 K the cubic forces are 37.4% of the harmonic ones, and we trust force constants of the lattice at rest only up to 30%. The fitted force constants give no imaginary phonon.", "Its phonons' widths are on average 46.3% of their frequencies, counting none as over 100%, where we trust this perturbation theory only up to 8%. Without four-phonon scattering, whose calculated rates are unsure once they are so high, the mean width would be 25.3%. The solution itself came to 0.46 W/(m K), as a mean over directions. That and the figures below may be far off, and count as no values. In our tests, crystals that were too anharmonic mostly came out at 0.4 to 0.9 times their measured conductivities, but CuI at 4 times. The force constants were fitted to the forces in 72 randomly displaced supercells, with Born charges found by perturbation theory with PBEsol+U, on the crystal as relaxed in that, with a U of 3.9 eV on Mn.", "By direction, the solution came to 0.36 W/(m K) along a, 0.39 along b and 0.64 along c.", "The heat capacity is 1.71 MJ/(m³ K). In displacements as large as classical thermal motion's, the cubic forces are 37% of the harmonic ones. The strongest bonds set that figure, which says little of a loosely held atom. Over all the modes, most of which carry little heat, the phonons' widths are on average 46.3% of their frequencies, and would be 25.3% without four-phonon scattering. Four-phonon collisions make 25% of the scattering of those that carry the heat.", "Half of the heat is carried by phonons below 41 cm⁻¹, and nine tenths below 95, in a spectrum that reaches 312. Half is carried by free paths of over 2.4 nm, in modes that hold 1.7% of the heat capacity. Half is carried by phonons that are faster than 1.8 km/s, and half by those that live longer than 1.4 ps. These medians follow whichever modes still carry the heat, so more scattering can raise them.", "By frequency, in steps of 20 cm⁻¹ from zero, the shares of the heat are 18, 30, 24, 12, 6, 3, 0 and 0%, with 5% above 160. By branch, counted from the lowest at each wavevector, the first 6 carry 17, 34, 26, 5, 3 and 2%, and the other 15 together 13%.", "These are the 8 modes with the largest shares of the heat on this mesh of 1,530 wavevectors, each with its number of equivalent wavevectors, its frequency, speed and lifetime, and their joint share: branch 3 at q = (0, 0, 1/17), ×2, 19 cm⁻¹, 3.7 km/s, 8.9 ps, 2.6%; branch 2 at q = (1/9, 1/5, 1/17), ×8, 19 cm⁻¹, 2.0 km/s, 8.0 ps, 2.4%; branch 2 at q = (1/9, 0, 1/17), ×4, 14 cm⁻¹, 2.0 km/s, 13 ps, 2.0%; branch 3 at q = (1/9, 0, 0), ×2, 14 cm⁻¹, 2.9 km/s, 10 ps, 1.7%; branch 2 at q = (1/9, 0, 0), ×2, 9 cm⁻¹, 1.9 km/s, 21 ps, 1.5%; branch 3 at q = (0, 1/5, 1/17), ×4, 26 cm⁻¹, 3.3 km/s, 3.3 ps, 1.5%; branch 3 at q = (1/9, 1/5, 0), ×4, 24 cm⁻¹, 3.0 km/s, 4.0 ps, 1.5%; branch 3 at q = (1/9, 1/5, 1/17), ×8, 29 cm⁻¹, 3.0 km/s, 2.2 ps, 1.4%. The modes nearest Γ also stand for the longer waves that the mesh misses, so their shares, and those of the lowest frequencies, depend on the mesh. The four-phonon rates are sampled at random, so the lifetime and share of a mode that is scattered mostly that way can be far off.", "It would be 22% higher without four-phonon scattering, the same with one isotope of each element, and the same by relaxation times, which treat every collision as resisting the flow. Tunnelling between modes gives 44% of it, or 0.20 W/(m K), which is left out of the shares of the heat above. Our own correction for the longest sound waves, which phono3py's mesh samples poorly, gives 5% of the conductivity. In grains of 100 nm, whose walls scatter every phonon, it is 0.44 W/(m K), or 96% as much. That includes 0.20 W/(m K) of tunnelling, which was calculated again with the walls' scattering added to the modes' widths. Of the heat in those grains, tunnelling aside, half is carried below 42 cm⁻¹ and nine tenths below 99, and the lowest three branches carry 76%. With tunnelling, the conductivity within such a grain is 0.34 W/(m K) along a, 0.38 along b and 0.62 along c. Tunnelling isn't calculated again for the mean values without four-phonon scattering and with one isotope of each element, but is held at 0.20 W/(m K).", "By the fitted force constants, the lowest optical mode at Γ is 65 cm⁻¹, with 100% of its kinetic energy on Br (65% on Br1 and 35% on Br2); and the lowest mode of the waves that double the cell, at q = (1/2, 1/2, 0), is 31 cm⁻¹, with 77% of its kinetic energy on Br (44% on Br1 and 33% on Br2) and 21% on Mn. Under 40 cm⁻¹ the fit can be off by tens of cm⁻¹, and can hide a weak instability. A mode can be low because its atoms are heavy, so these shares needn't show which atom is held most loosely.", "At 600 K its phonons are strongly damped. Heat then also shifts their frequencies, which is left out, and can change the value by a third or more.", "A separate calculation of its harmonic spectrum, by frozen waves, found no imaginary mode at its own wavevectors."]}, "run_times": {"this_property": ["Drawing of randomly displaced supercells: 2 s on 4 vCPUs (AMD EPYC).", "r²SCAN+U single point, 76 runs (spin-polarised): from 5 s (56 atoms, 2 k-points) to 31 s (70 atoms, 2×2×2 k-mesh) on 16 vCPUs, summing to 16 min.", "PBEsol+U single point, 2 runs (14 atoms, spin-polarised): 10 s (24 k-points) and 15 s (120 k-points) on 4 vCPUs (AMD EPYC).", "PBEsol+U relaxation (14 atoms, 24 k-points, spin-polarised, 5 steps): 14 s on 4 vCPUs (AMD EPYC).", "PBEsol+U single point with band energies, 2 runs (14 atoms, 120 k-points, spin-polarised): 9 s (bands at 23 k-points) and 18 s (bands at 70 k-points) on 16 vCPUs (AMD EPYC).", "PBEsol+U DFPT permittivity and Born charges with their ground state (14 atoms, 36 k-points, further k-points of its own for the field's response, spin-polarised): 35 s on 16 vCPUs (AMD EPYC).", "phono3py and FourPhonon, phonon Boltzmann transport with three-phonon scattering and randomly sampled four-phonon processes, after a fit of force constants to given forces (7 atoms, 1,530 three-phonon q-points): 3.4 min on 16 vCPUs (AMD EPYC).", "Together these used 5.6 vCPU-hours."]}}